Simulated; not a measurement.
{"formula": "AlTa7N8", "space_group": "Fm-3m", "property": "vacancy", "of": {"defect": "Ta vacancy", "charge": 0}, "method": {"name": "r²SCAN supercell, relaxed in a fixed cell", "program": "dft", "known_error": "In 25 pure metals the vacancy's energy was 0.3 eV from the measured one on average and up to 1.1 eV off; no alloy or metallic compound was checked, and of magnetic compounds only two oxides, whose O vacancies were 0.3 and 0.9 eV too high."}, "notes": ["An element's sites are numbered in the order in which the structure lists them.", "The values leave out spin–orbit coupling."], "values": {"formation_energy_with_its_atom_put_in_its_element_eV": null, "element_as": null, "change_of_net_moment_muB": null}, "structure": {"cell": {"a": 8.722}, "sites": [["Al", "4a", 0, 0, 0], ["Ta", "4b", 0.5, 0.5, 0.5], ["Ta", "24d", 0, 0.25, 0.25], ["N", "8c", 0.25, 0.25, 0.25], ["N", "24e", 0.2285, 0, 0]], "relaxed_in": "r²SCAN", "starting_structure": "an ordered model of a disordered alloy, made by putting other elements into a structure from the Materials Project or the Crystallography Open Database and relaxing it with the learned potential PET-OMat"}, "ground_state": {"method": "r²SCAN", "program": "dft", "energy_above_hull_meV_per_atom": 373, "magnetic_order": "none"}, "notes_on_the_results": {"notes": ["Its energy isn't settled. The crystal itself has a lower form, into which the defect lets it relax. With the atom put back, the supercell of 96 atoms relaxes to 22 meV per atom under the crystal, or 2.11 eV in all. There Ta has moved furthest, by 0.23 Å, and to within 0.1 Å the space group is C2/m. In a supercell of 96 atoms that repeats every 10.7 Å, the calculation gave −0.80 eV for the vacancy on Ta1, against bcc Ta (space group Im-3m). The vacancy is set against the supercell relaxed without it, which lies 2.11 eV under the undistorted crystal. A lone vacancy's energy in this crystal may be very different, so nothing here counts as a value. A learned potential (PET-OMat) finds the crystal itself ready to distort, as DFT does, so DFT started from the undistorted crystal. Other minima weren't looked for, and one may be lower."]}, "run_times": {"this_property": ["The learned potential PET-OMat, relaxations of a supercell with a vacancy (95 atoms, 2 defect positions): 41 s on 16 vCPUs (Intel Xeon).", "r²SCAN relaxation in a fixed cell, 3 runs (3×3×3 k-mesh): from 69 s (96 atoms, 7 steps) to 1.8 min (95 atoms, 10 steps) on 16 vCPUs (AMD EPYC), summing to 4.2 min.", "r²SCAN single point, 7 runs: from 46 s (16 atoms, 960 k-points) to 2.8 min (95 atoms, 160 k-points) on 16 vCPUs (AMD EPYC), summing to 10 min.", "r²SCAN single point (16 atoms, 162 k-points): 18 s on 4 vCPUs (AMD EPYC).", "Together these used 4.1 vCPU-hours.", "Its runs, timed or not, include those on the perfect crystal, but not any shared ones behind its element's energy."]}}